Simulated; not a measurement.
{"formula": "Nb3Se4S2", "space_group": "P3m1", "property": "magnetic moments under pressure", "method": {"name": "r²SCAN+rVV10, from cells of slightly less and more volume with the shape and atoms relaxed, at 0 K", "program": "dft", "known_error": "In our tests of r²SCAN on three strongly magnetic metals, the net moment's fall with pressure was within 12% of the measured one in two of them, but three times too small in YFe₂, and in 29 crystals whose d ln m/d ln V was 1 or more, another meta-GGA found no magnetic order in half, and typically differed by a factor of two in the rest."}, "notes": ["Its molecules, chains or layers are only weakly bound to one another, so the modulus, and any slope per GPa, is rough.", "The remaining notes are on the crystal's structure and ground state.", "r²SCAN+rVV10 can give a metal moments that are too large, or that the real one lacks, and can choose the wrong order."], "caution": "Some of these results are doubtful; see the notes after them.", "values": {"log_moment_slope_with_log_volume": null, "hydrostatic_bulk_modulus_GPa": 31.8}, "structure": {"cell": {"a": 3.426, "c": 19.647}, "sites": [["Nb", "1a", 0, 0, 0], ["Nb", "1a", 0, 0, 0.3461], ["Nb", "1b", "1/3", "2/3", 0.6673], ["Se", "1a", 0, 0, 0.5817], ["Se", "1a", 0, 0, 0.753], ["Se", "1b", "1/3", "2/3", 0.0856], ["Se", "1b", "1/3", "2/3", 0.9142], ["S", "1b", "1/3", "2/3", 0.2682], ["S", "1b", "1/3", "2/3", 0.4241]], "relaxed_in": "r²SCAN+rVV10", "starting_structure": "a calculated one from the Alexandria database"}, "ground_state": {"method": "r²SCAN+rVV10", "program": "dft", "energy_above_hull_meV_per_atom": 26, "magnetic_order": "ferromagnetic", "kind_of_order_is_decided_in_this_method": false}, "notes_on_the_results": {"notes": ["With 2% less and more volume (steps of 0.02 in ln V), and the shape and atoms relaxed, in the same magnetic order, the pressure changes by +0.74 and −0.53 GPa, which is a bulk modulus of 31.8 GPa. Each 1% of volume changes a by 0.13% and c by 0.74%.", "The integral of the spin density's size, which is 0.31 μB per atom, changes by −1.60% when squeezed and by +5.18% when stretched. Those make no single slope, as where the spin state changes. The squeezed side alone gives a d ln m/d ln V of 0.80 and the stretched side 2.59, and neither counts as a result.", "Its elastic constants didn't settle whether the structure is mechanically stable, and these results are for it with its symmetry kept.", "The remaining notes are on the crystal's structure and ground state.", "The magnetic order is undecided, since the lowest states are too close to rank with confidence."]}, "run_times": {"this_property": ["r²SCAN+rVV10 relaxation in a fixed cell, 7 runs (9 atoms, 450 k-points, spin-polarised): from 25 s (2 steps) to 56 s (6 steps) on 16 vCPUs (AMD EPYC), summing to 4.6 min."]}}